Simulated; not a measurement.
{"film": "amorphous InGaZnO₄ of low density (5.24 g/cm³)", "defect": "an added water molecule", "series": "Water molecules in amorphous InGaZnO₄ of low density (5.24 g/cm³), from site to site", "method": "Plane-wave PAW DFT in our DFT code, at the one k-point (¼, ¼, ¼) and at the film's own fixed lattice. r²SCAN found the structures, with the middle of a smooth cutoff at 330 eV in the searches and then at 540 eV. HSE06, DD-PBE0 and HISS are single points at those structures, at 510 eV. DD-PBE0 has 1/ε∞ = 0.307 of exact exchange, by the film's calculated ε∞, and HISS is a double range-separated hybrid. An even number of electrons was relaxed without spin, and then tested for a lower magnetic state in r²SCAN, but not in the hybrids. \"HSE06, relaxed\" is no single point, but has each structure converged again in HSE06. At each charge DFT relaxed starting structures about the site. Where a first round of those gave a form of the wanted sort, with an even number of electrons, a learned potential proposed more. The lowest form of that sort was taken, which needn't be the lowest in the cell. Where hops were searched, it then settled, step by step, into any lower minimum that it reaches with its charge kept, either over less than 0.2 eV or, if that minimum is no hop away, by a way no higher than its lowest hop. The film wasn't annealed about it. Only the neutral molecule was searched, whole or split into two hydroxyls. For those, each H in turn was also tried on every O within 6 Å of the chosen one, so they needn't be neighbours. The first starts lay within about 3.5 Å of the chosen O, and were followed wherever they relaxed to. No dispersion correction was added, which would lower a molecule's energy in the film. Its turning and rattling are treated as harmonic vibrations, which is crude in a wide void. A formation energy counts from the free molecule at rest. The edges are from a 2×2×2 mesh through Γ. Electrons that spread over more than a quarter of the atoms are the band's, and give no value. Atoms' charges and spins, lengths and harmonic wavenumbers are r²SCAN's, the last with all but the defect's own atoms held. A free energy adds the ideal gases, those atoms' modes and an O₂'s spin states, less the chosen O's three modes for each O of the film that those atoms include or replace, and no other change in the film's vibrations or edges. To see whether the glass itself had relaxed, each of r²SCAN's forms was undone and relaxed, which can miss a gain. A form one hop away wasn't, and may include one. It's the end of a hop that was recorded, and others may end lower. In, Ga and Zn count as bonded to O, F or N within 2.65, 2.35 and 2.5 Å, and to Cl within 0.35 more. Two anions are bonded within 2.1 Å, or 2.3 with Cl. A metal's count of O leaves out an added O₂. Its bond to O is broken or made if it passes that length by 0.15 Å on both sides. Coordinates are in Å from the middle of the defect's anions, or from the O that has most of a lone hole, as are a form's distances to the chosen site and to other forms. The film's change leaves out any atom that is added or taken out, with its bonds.", "film's_making": "The film is modelled by 8 cubic, periodic and stoichiometric cells of 168 atoms, with no surface and no hydrogen of their own. A learned potential cooled each from a melt, at 10 K/ps from 1,900 to 700 K, in a swollen box that it then released, which left it less dense, with wider voids. r²SCAN relaxed the cells to zero pressure, though a cube keeps a shear stress of about 1 GPa, and aged them: it put a vacancy (neutral, and +2) or a proton at each O, or a hydride beside each metal atom, relaxed, undid that and relaxed again, and kept any form that was over 0.04 eV lower with no O–O or metal–metal bond. A wider search can still find lower ones. A sputtered or ALD film isn't made so, and its structure may differ.", "known_errors": "At 30 sites of ten such defects in three compositions, r²SCAN's search was repeated with up to twice the starts and other random shakes. Of their 55 forms, 51 kept their energy within 0.05 eV. The other four differed by 0.3 to 0.5 eV (20 to 35% of r²SCAN's mean gap), two each way, so a search can miss a lower form. In cells four times as large, relaxed again in r²SCAN at the lower cutoff and with no new search, 55 formation energies moved by 0.13 eV, and 39 levels by 0.12 (root mean squares; both about 9% of that gap). Those of charged added O, of two holes and of two trapped electrons moved by up to 0.5. At the same structures, 16 r²SCAN levels differed in VASP by 0.04 eV, and 47 formation energies by 0.08 (root mean squares; 3 and 6% of that gap).", "lab_check": "No energy or level of this defect in an amorphous film was compared with a measurement, so those and their trends with composition are unchecked. In crystals, the enthalpies of making Zn(OH)₂, GaOOH and In(OH)₃ from their metals' oxides and water vapour were compared with measured ones, at 298 K and with r²SCAN's harmonic modes. HSE06's were 20% off (0.14 eV for each H₂O; a root mean square), within our bar of 0.2 eV, DD-PBE0's 19%, HISS's 18% and r²SCAN's 6%. HSE06's changes between metals were off by 97% of the measured changes (0.2 eV), which misses our bar of 50%, mostly as it binds GaOOH's water too weakly. The other hybrids' were about as far off, and r²SCAN's by 25%.", "cell": {"atoms": "In24 Ga24 Zn24 O96", "side_Å": 13.43, "film's_density_g/cm³": 5.24}, "site": "cell 7, site 167, an O that was chosen beside its cell's widest void", "cell's_gap_eV": {"r²SCAN": 1.35, "HSE06": 2.48, "DD-PBE0": 3.72, "HISS": 3.36, "HSE06, relaxed": 2.5}, "charges": [{"charge": "0", "starting_structures": "161", "it_is": "two hydroxyls", "its_anions": [{"atom": "O", "its_metals_(and_how_many_O_each_has)": "Zn at 2.04 Å (4 O), In at 2.21 Å (5 O), Zn at 2.27 Å (5 O)", "Bader_charge_e": -1.29}, {"atom": "O", "its_metals_(and_how_many_O_each_has)": "Zn at 1.98 Å (4 O), In at 2.15 Å (5 O)", "Bader_charge_e": -1.23}], "hydrogen": [{"nearest_O_Å": 0.965, "next_O_Å": 2.44, "between_those_O_Å": 3.13, "nearest_O's_metals": "Zn at 1.98 Å (4 O), In at 2.15 Å (5 O)", "other_H_Å": 4.181, "Bader_charge_e": 0.59}, {"nearest_O_Å": 0.974, "next_O_Å": 1.89, "between_those_O_Å": 2.86, "nearest_O's_metals": "Zn at 2.04 Å (4 O), In at 2.21 Å (5 O), Zn at 2.27 Å (5 O)", "other_H_Å": 4.181, "Bader_charge_e": 0.61}], "from_the_chosen_site_Å": 3.61, "film's_change": {"furthest_move": "In by 1.27 Å", "move_over_0.5_Å": "1 In, 3 Zn and 1 O", "bonds_broken": "2 In–O and 3 Zn–O", "bonds_made": "1 In–O and 2 Zn–O"}, "atoms_within_3.5_Å_xyz": "O 0.49 -0.73 -1.01; O -0.49 0.73 1.01; Zn -0.89 0.77 -0.93; In 0.51 -1.17 1.15; H -1.28 0.80 1.55; H 0.28 -1.50 -1.57; O 0.28 1.92 -2.02; Zn 1.90 0.82 -1.89; O -1.26 -2.15 1.31; O 2.55 1.27 -0.10; O 2.51 -1.28 1.48; O -2.77 0.82 -1.60; Ga -2.85 -1.69 0.60", "its_own_atoms'_wavenumbers_cm⁻¹": [3764, 3541, 930, 896, 801, 550, 423, 395, 356, 344, 250, 154], "formation_energy_eV": {"r²SCAN": -1.35, "HSE06": -1.23, "DD-PBE0": -1.27, "HISS": -1.36, "HSE06, relaxed": -1.22}, "to_add_for_a_free_energy_eV": {"against": "0.01 bar of H₂O", "100 °C": 0.82}, "lowest_form_of_the_other_sort": {"it_is": "a whole molecule", "its_anions": [{"atom": "O", "its_metals_(and_how_many_O_each_has)": "Zn at 2.12 Å (5 O)", "Bader_charge_e": -1.25}], "hydrogen": [{"nearest_O_Å": 0.984, "next_O_Å": 1.95, "between_those_O_Å": 2.92, "nearest_O's_metals": "Zn at 2.12 Å (5 O)", "other_H_Å": 1.574, "Bader_charge_e": 0.64}, {"nearest_O_Å": 0.975, "next_O_Å": 1.94, "between_those_O_Å": 2.87, "nearest_O's_metals": "Zn at 2.12 Å (5 O)", "other_H_Å": 1.574, "Bader_charge_e": 0.62}], "from_the_chosen_site_Å": 4.42, "film's_change": {"furthest_move": "Zn by 0.42 Å"}, "atoms_within_3.5_Å_xyz": "O 0.00 0.00 0.00; H 0.61 -0.15 -0.75; H -0.91 -0.12 -0.35; Zn 0.62 0.99 1.77; O 1.90 0.30 -2.13; O -2.63 -0.15 -1.27; O -0.78 0.30 2.85; O -0.81 2.55 -1.40; O 2.29 2.08 0.41; O 2.26 0.00 2.20; In 1.49 2.37 -1.56", "its_own_atoms'_wavenumbers_cm⁻¹": [3539, 3369, 1663, 750, 658, 603, 280, 176, 141], "formation_energy_eV": {"r²SCAN": -0.98, "HSE06": -0.74, "DD-PBE0": -0.75, "HISS": -0.78, "HSE06, relaxed": -0.76}, "to_add_for_a_free_energy_eV": {"against": "0.01 bar of H₂O", "100 °C": 0.82}}}], "two_hydroxyls_over_the_whole_molecule_eV": {"r²SCAN": -0.37, "HSE06": -0.48, "DD-PBE0": -0.52, "HISS": -0.58, "HSE06, relaxed": -0.46}, "note_on_the_runs": "A run of rough relaxations has up to four, with the time of all and the steps of the longest.", "run_times": ["rough r²SCAN relaxations of a search, in our DFT code, 44 runs (168 to 171 atoms): 83 to 5,752 s each on 4 vCPUs (AMD EPYC, Intel Xeon).", "relaxations with a learned potential, and not DFT (171 atoms): 8 s on one shared H100.", "r²SCAN relaxation and single point, in our DFT code, 3 runs (168 to 171 atoms): 206 to 868 s each on 8 vCPUs (AMD EPYC, Intel Xeon).", "single points in HSE06, DD-PBE0, HISS, with the search for lower states, in our DFT code, 2 runs (171 atoms): 46 to 58 s each on one H100.", "HSE06 relaxation and single point, in our DFT code, 2 runs (171 atoms): 25 to 35 s each on one H100.", "r²SCAN force constants by finite differences, in our DFT code, 3 runs (168 to 171 atoms): 309 to 993 s each on 8 vCPUs (AMD EPYC, Intel Xeon).", "the molecule H₂O in each method, with its modes, in our DFT code (3 atoms): 365 s on 8 vCPUs (Intel Xeon).", "rough r²SCAN relaxations of a search, in our DFT code (168 atoms): 51 s on 8 vCPUs (AMD EPYC).", "r²SCAN relaxation and single point, in our DFT code (168 atoms): 15 s on one H200.", "single points in HSE06, DD-PBE0, HISS, with the search for lower states, in our DFT code (168 atoms): 51 s on one H200.", "HSE06 relaxation and single point, in our DFT code (168 atoms): 26 s on one H200.", "single points in r²SCAN, HSE06, DD-PBE0, HISS, with the search for lower states, in our DFT code (168 atoms): 134 s on one H200.", "single points in HSE06, with the search for lower states, in our DFT code (168 atoms): 38 s on one H200."]}